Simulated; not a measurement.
{"formula": "Ba2IrZn", "space_group": "Amm2", "property": "optical response and colour of a metal", "method": {"name": "r²SCAN", "program": "dft", "known_error": "In our tests on 21 metals, its reflectance near 633 nm missed the measured one by 4 percentage points in the median, but by 19 to 28 in copper, TiN and AuAl₂, and in an earlier test by 38 in VN."}, "notes": ["The spectrum is that of independent particles, without local fields or spin–orbit coupling. The free electrons' damping isn't calculated, but taken as 0.1 eV. The transitions between bands are smeared by 0.1 eV, and their lifetimes, which would smooth peaks and dips, are left out.", "A reflectance is a flat surface's at normal incidence, and the colour is that of its mirror reflection in daylight. They and ε are means over polarisations. The film is free-standing and has that mean ε, and the sunlight is AM1.5G. The sphere is far smaller than the wavelength, and a value for a range is a mean over photon energy. The dip is the lowest clear local minimum from 390 to 750 nm, and its place is only rough.", "The lowest plasmon is taken as the first energy at which ε₁ rises through zero with an ε₂ under 2, or under 5 if that zero is sharp. The strongest peak of energy loss can lie far higher. Over 8 eV ε₁ often grazes zero, so the plasmon can be many eV wide, and another zero could have counted. Its energy hasn't been tested against measurement."], "caution": "The crystal's structure or ground state is in some doubt; see the notes after the results.", "values": {"unscreened_plasma_energy_of_free_electrons_eV": 3.18, "least_unscreened_plasma_energy_over_polarisations_eV": 2.0, "polarisation_of_plasmon_and_onset": "along a", "lowest_plasmon_eV": 8.14, "interband_onset_eV": null, "reflectance_percent": {"450 nm": 48, "550 nm": 49, "633 nm": 51, "650 nm": 50}, "permittivity_at_633_nm": {"ε1": 1.7, "ε2": 17}, "dip_in_reflectance": {"wavelength_nm": 480, "reflectance_percent": 46}, "interband_ε2": {"0.5 eV": 12, "0.75 eV": 21, "1 eV": 25, "1.25 eV": 18, "1.5 eV": 16, "2 eV": 16, "3 eV": 11, "5 eV": 4.4}, "colour_CIELAB": {"L*": 75, "a*": 3, "b*": 1, "C*": 3}, "sunlight_absorbed_by_an_opaque_piece_percent": 50, "daylight_through_a_10_nm_film_percent": 32, "width_of_hyperbolic_range_eV": 0.0, "absorption_of_a_small_sphere_in_water_um2_per_um3": {"400 to 700 nm": 18, "700 to 1350 nm": 6.0}, "mean_interband_ε2_from_800_to_2500_nm": 19}, "structure": {"cell": {"a": 4.568, "b": 4.714, "c": 11.735}, "sites": [["Ba", "2a", 0, 0, 0], ["Ba", "2b", 0.5, 0, 0.2808], ["Ir", "2a", 0, 0, 0.6804], ["Zn", "2b", 0.5, 0, 0.5916]], "relaxed_in": "r²SCAN", "starting_structure": "a calculated one from the Alexandria database"}, "ground_state": {"method": "r²SCAN", "program": "dft", "energy_above_hull_meV_per_atom": 75, "magnetic_order": "none"}, "notes_on_the_results": {"notes": ["The free electrons' plasma energy is 3.18 eV (4.3 along a, 2.9 along b and 2.0 along c). The plasmon is given for light polarised along a, where the crystal conducts best. That polarisation's ε₁ first rises through zero at 0.68 eV, but with an ε₂ of 32 that is too damped to count as a plasmon. The lowest zero that is sharp, or has little loss, is the plasmon at 8.14 eV. By axis, the lowest plasmons are: none under 8 eV (a zero at 0.68 eV is too damped) along a, 5.28 eV (a zero at 0.58 eV is too damped) along b and 7.02 eV (a zero at 0.40 eV is too damped) along c.", "Up to 8 eV, the mean ε₂ of the transitions between bands has local peaks of 25 at 0.9 eV and 3.6 at 5.8 eV. For light polarised along a, the ε₂ of the transitions between bands is already over 1 at 0.3 eV, the lowest energy that is looked at, so no onset is given. A clear window, in which it stays under 1 just above the plasmon, is looked for only where the plasmon lies under 5 eV.", "At 633 nm, by axis, ε is −7.1 + 18i along a, 5.9 + 15i along b and 6.4 + 17i along c. Depending on the polarisation, it reflects 61% along a, 45% along b and 46% along c, a contrast of 16 points.", "The absorption of a small sphere of it in water has no strong, clear peak between 0.5 and 5 eV, but rises to 99 μm² per μm³ by 5 eV. The sphere's plasmon needs ε₁ near −3.5 and a small ε₂.", "From 0.95 eV to 3.10 eV, ε₁ is negative for one polarisation and positive for another, and that is the widest of several such stretches. But to count as hyperbolic it has to be larger in size than ε₂ in both, and no such range is 0.05 eV wide. Within that stretch it comes nearest at 1.56 eV, where ε is −9.7 + 22i along a, 6.9 + 10i along b and 10 + 13i along c.", "The remaining notes are on the crystal's structure and ground state.", "The crystal lies 75 meV per atom above another structure of this formula, one from OQMD in space group R3m."]}, "run_times": {"this_property": ["r²SCAN single point with independent-particle optics (4 atoms, 480 k-points, 240-point k-mesh for the optics, 75 bands, k·p interpolation between the k-points): 81 s on 4 vCPUs (Intel Xeon)."]}}